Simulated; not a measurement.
{"series": "Capture at the levels of Pt_Zr in monoclinic ZrO₂", "what_changes": "the charge", "about": "These values are gathered from the members' own records, and the series may have further members that aren't given here. A pair of members is compared in the methods that have both. The methods disagree on it if two put it in opposite orders, each by more than any stated margin, and it's otherwise too close to tell if one is within that margin. Signs are counted likewise. A percentage is null where the mean size is within the margin. Agreement between methods doesn't show that they're right.", "quantities": [{"quantity": "the level above the valence band, in eV", "methods_and_checks": ["DFT, in supercells of 120 to 224 sites, with the screened hybrid HSE06, r²SCAN with 1/ε∞ of exact exchange (DD-r²SCAN), the middle-range hybrid HISS and plain r²SCAN. Each has its own band edges and its own curves, along the line between the two charges' minima. A small v is a vacancy. HSE06's levels passed their lab check, missing 55 measured ones, mostly in Si, Ge and GaN, by 0.13 eV on average (10% of the gap), while HISS's and r²SCAN's failed it. HSE06's differences within a host missed by 0.14 eV, nearly their own mean size, its only three in oxides were about 0.4 eV too shallow, and no gate oxide or silicon nitride was checked."], "members": [{"member": "(+2/+1)", "note": "Its own record has further notes. It's outside the gap in r²SCAN. The search for starts, in HSE06 or r²SCAN, met a state well under its own lowest Pt_Zr(+2), at this charge or another, in which the host had rearranged further or another defect had formed. That state wasn't taken as a start.", "HSE06": 0.27, "DD-r²SCAN": 0.6, "HISS": 0.58}, {"member": "(+1/0)", "HSE06": 0.89, "DD-r²SCAN": 1.23, "HISS": 1.29, "r²SCAN": 0.38}, {"member": "(0/-1)", "note": "-1 is never the stable charge.", "HSE06": 3.34, "DD-r²SCAN": 3.62, "HISS": 3.83, "r²SCAN": 2.71}, {"member": "(-2/-3)", "note": "-3 is never the stable charge. It's outside the gap in r²SCAN.", "HSE06": 5.04, "DD-r²SCAN": 5.39, "HISS": 5.79, "r²SCAN": 4.23}]}, {"quantity": "the mean of the two charges' relaxation energies, in eV", "methods_and_checks": ["DFT, in supercells of 120 to 224 sites, with the screened hybrid HSE06, r²SCAN with 1/ε∞ of exact exchange (DD-r²SCAN), the middle-range hybrid HISS and plain r²SCAN. Each has its own band edges and its own curves, along the line between the two charges' minima. A small v is a vacancy. These missed their lab check: 20 in HSE06, mostly in GaN, were too large by 0.17 eV on average (53% of their mean), as an offset and not a factor, though changes within a host were good to 28%."], "members": [{"member": "(+2/+1)", "note": "Its own record has further notes. HSE06's and r²SCAN's rest on an extended curve.", "HSE06": 0.77, "DD-r²SCAN": 0.8, "HISS": 0.91}, {"member": "(+1/0)", "note": "r²SCAN's rests on an extended curve.", "HSE06": 0.93, "DD-r²SCAN": 0.99, "HISS": 1.13, "r²SCAN": 0.68}, {"member": "(0/-1)", "note": "-1 is never the stable charge.", "HSE06": 1.45, "DD-r²SCAN": 1.5, "HISS": 1.63, "r²SCAN": 1.25}, {"member": "(-2/-3)", "note": "-3 is never the stable charge. HSE06's, DD-r²SCAN's, HISS's and r²SCAN's rest on an extended curve.", "HSE06": 1.4, "DD-r²SCAN": 1.48, "HISS": 1.59, "r²SCAN": 1.26}]}, {"quantity": "the classical barrier to capturing an electron, in eV, where the level is in the gap and the curves give one under 2.5", "methods_and_checks": ["DFT, in supercells of 120 to 224 sites, with the screened hybrid HSE06, r²SCAN with 1/ε∞ of exact exchange (DD-r²SCAN), the middle-range hybrid HISS and plain r²SCAN. Each has its own band edges and its own curves, along the line between the two charges' minima. A small v is a vacancy. These missed their lab check: half of 16 in HSE06 were 0.12 to 2.3 eV where the measured activation energy is under 0.09, so a high one doesn't show that the real capture is slow."], "members": [{"member": "(+2/+1)", "note": "Its own record has further notes. HSE06's is over 2.5."}, {"member": "(+1/0)", "note": "HSE06's is over 2.5."}, {"member": "(0/-1)", "note": "-1 is never the stable charge. HSE06's, DD-r²SCAN's, HISS's and r²SCAN's rest on an extended curve.", "HSE06": 0.08, "r²SCAN": 0.02}, {"member": "(-2/-3)", "note": "-3 is never the stable charge. DD-r²SCAN's rests on an extended curve."}]}, {"quantity": "the classical barrier to capturing a hole, in eV, where the level is in the gap and the curves give one under 2.5", "methods_and_checks": ["DFT, in supercells of 120 to 224 sites, with the screened hybrid HSE06, r²SCAN with 1/ε∞ of exact exchange (DD-r²SCAN), the middle-range hybrid HISS and plain r²SCAN. Each has its own band edges and its own curves, along the line between the two charges' minima. A small v is a vacancy. These missed their lab check: half of 16 in HSE06 were 0.12 to 2.3 eV where the measured activation energy is under 0.09, so a high one doesn't show that the real capture is slow."], "members": [{"member": "(+2/+1)", "note": "Its own record has further notes. DD-r²SCAN's rests on an extended curve.", "HSE06": 0.08, "DD-r²SCAN": 0.01, "HISS": 0.03}, {"member": "(+1/0)", "note": "DD-r²SCAN's, HISS's and r²SCAN's rest on an extended curve.", "HSE06": 0.0, "DD-r²SCAN": 0.04, "HISS": 0.01, "r²SCAN": 0.03}, {"member": "(0/-1)", "note": "-1 is never the stable charge."}, {"member": "(-2/-3)", "note": "-3 is never the stable charge. HSE06's rests on an extended curve."}]}]}